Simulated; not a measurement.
{"formula": "MnTiO3", "space_group": "R-3", "property": "a magnetic insulator's quasiparticle gap, and each spin's band edges", "method": {"name": "spin-polarised G₀W₀, starting from the crystal as relaxed in r²SCAN+U (U = 1.7 eV on Mn and 1.4 eV on Ti)", "program": "VASP 6.6.1", "settings": {"start": "r²SCAN"}, "as_run": ["G₀W₀ from r²SCAN, by VASP, on its structure and magnetic order from r²SCAN+U, with the screening's full dependence on frequency and without spin–orbit coupling or phonons. The d orbitals of Mn are filled as in the ground state, but neither r²SCAN nor G₀W₀ has a U.", "The shifts are those of like states in self-consistent r²SCAN+U, at the edges' k-points and others near them in energy. That run has a U of 4 eV, starts from the collinear filling of the d orbitals, and tries no other."], "by_quantity": ["band gap, least direct gap: G₀W₀ from r²SCAN", "band gap: G₀W₀ from r²SCAN with spin–orbit coupling"], "spin_orbit_shift_from": {"band gap": "r²SCAN+U"}, "in_general": "One step of many-body perturbation theory corrects each spin's band edges, in the ground state's magnetic order. Multiplets and phonons are left out, as is spin–orbit coupling unless named. Against 15 magnets' measured, mostly optical gaps, G₀W₀ from r²SCAN missed by 0.35 eV on average. From HSE06 it was near for Mn²⁺, and otherwise 0.8–1.8 eV too wide. In one more, nearly gapless in r²SCAN, both were far too narrow. VASP calculates every self-energy. Our own scripts extrapolate its results in mesh and basis, carry the basis's effect from state to state by a fit, interpolate between k-points, and add spin–orbit shifts from r²SCAN+U, or else PBEsol+U.", "caveats": ["In tests on several magnets, a second GW code with other pseudopotentials gave gaps up to 0.6 eV wider or narrower, which the stated numerical error doesn't cover."]}, "notes": ["G₀W₀ from r²SCAN, by VASP, on its structure and magnetic order from r²SCAN+U, with the screening's full dependence on frequency and without spin–orbit coupling or phonons. The d orbitals of Mn are filled as in the ground state, but neither r²SCAN nor G₀W₀ has a U."], "values": {"band_gap_by_G₀W₀_from_r²SCAN_in_eV": 3.31, "least_direct_gap_within_one_spin_by_G₀W₀_from_r²SCAN_in_eV": 3.36, "splitting_of_the_conduction_edge_between_the_spins_by_G₀W₀_from_r²SCAN_in_eV": 0, "splitting_of_the_valence_edge_between_the_spins_by_G₀W₀_from_r²SCAN_in_eV": 0, "edges_in_opposite_spins_by_G₀W₀_from_r²SCAN": false, "band_gap_of_the_r²SCAN_run_from_which_G₀W₀_starts_in_eV": 2.06, "margin_from_the_conduction_edge_up_to_the_lowest_empty_d_level_by_G₀W₀_from_r²SCAN_in_eV": 0, "band_gap_by_G₀W₀_from_r²SCAN_with_spin–orbit_coupling_in_eV": 3.31, "splitting_of_the_conduction_edge_between_the_spins_by_G₀W₀_from_r²SCAN_with_spin–orbit_coupling_in_eV": 0, "margin_from_the_conduction_edge_up_to_the_lowest_empty_d_level_by_G₀W₀_from_r²SCAN_with_spin–orbit_coupling_in_eV": 0}, "structure": {"cell": {"a": 5.143, "c": 14.29}, "sites": [["Mn", "6c", 0, 0, 0.1408], ["Ti", "6c", 0, 0, 0.3525], ["O", "18f", 0.015, 0.3775, 0.9227]], "relaxed_in": "r²SCAN+U (U = 1.7 eV on Mn and 1.4 eV on Ti)", "starting_structure": "a measured one from the Crystallography Open Database"}, "notes_on_the_results": {"notes": ["Band gap by G₀W₀: 3.31 eV, indirect, from a point near k = (0.43, −0.03, 0.73) to a point near k = (0.08, 0.37, 0.33). The least direct gap is 3.36 eV, at a point near k = (0.08, 0.4, 0.08). Other k-points, in another valley or along a flat band, lie so near an edge in energy that whether the gap is direct is too close to tell. Here k is in the reciprocal axes of the conventional cell.", "By their charge within the atoms' spheres, at the nearest k-points that were calculated, the states at the top are 59% Mn d and 24% O p, and those at the bottom 66% Ti d. In these runs r²SCAN's own gap is 2.06 eV. The electrons' permittivity ε∞, in the RPA on r²SCAN's orbitals, is 5.9 on the finest mesh. The quasiparticles' weights Z are 0.69 at the top and 0.70 at the bottom.", "Convergence: meshes of 8 and 16 k-points, with the screening and the empty bands cut off at 100 eV, put the two edge states 3.48 eV apart. Extrapolating the mesh changes that by +0.01 eV, and extrapolating the basis by −0.18 eV. These steps are numerical, and only their sum is G₀W₀'s gap. The basis's effect was found on a coarse mesh, with cutoffs of up to 400 eV, and carried to these states by a fit on their orbitals. The gap's numerical error is about ±0.07 eV, mostly from the basis.", "With spin–orbit coupling and the spins along c, the gap is 3.31 eV. The shifts are those of like states in self-consistent r²SCAN+U, at the edges' k-points and others near them in energy. That run has a U of 4 eV, starts from the collinear filling of the d orbitals, and tries no other."], "on_the_method": {"caveats": ["The gap's numerical error is about ±0.07 eV, mostly from the basis."], "uncertainty_of_the_calculation": {"band gap": "0.07 eV"}}}, "run_times": {"this_calculation": ["VASP, G₀W₀@r²SCAN quasiparticle energies with ground states in r²SCAN+U and r²SCAN, 4 runs (10 atoms, spin-polarised): from 87 s (4 k-points, 288 bands, 100 eV screening cutoff) to 5.7 min (4 k-points, 1,088 bands, 260 eV screening cutoff) on 16 vCPUs, summing to 13 min.", "VASP, G₀W₀@r²SCAN quasiparticle energies with ground states in r²SCAN+U and r²SCAN (10 atoms, 4 k-points, 2,016 bands, 400 eV screening cutoff, spin-polarised): 21 min on 32 vCPUs (Intel Xeon).", "VASP, r²SCAN+U band energies with and without spin–orbit coupling, including ground states in r²SCAN+U and r²SCAN (10 atoms, 4 k-points, spin-polarised): 6.0 min on 16 vCPUs (AMD EPYC).", "Together these used 16 vCPU-hours."]}}